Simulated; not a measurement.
{"formula": "AlNS2Cl6", "space_group": "P2_1/m", "property": "spin–orbit splittings at the band edges", "method": {"name": "r²SCAN with spin–orbit coupling", "program": "dft", "known_error": "In our tests on 11 semiconductors with no atom heavier than tellurium, r²SCAN's split-off energies were typically 5% under the measured ones (in Carrier and Wei, arXiv:cond-mat/0403409), while its gaps are usually too narrow, and its spin splittings have had only one test against measurement (Sakano et al., arXiv:1205.3005)."}, "notes": ["The bands, and so the gap, were made self-consistent with spin–orbit coupling, with no atom moved.", "The crystal has an inversion, which with time reversal keeps every level twofold, so no band's spins are split.", "Coordinates of k are in the reciprocal axes of the conventional cell.", "The remaining notes are on the crystal's structure and ground state.", "In a crystal of molecules, the gap in r²SCAN+rVV10 was typically 35 to 45% narrower than by G₀W₀ in our tests."], "values": {"r²SCAN_gap_without_the_coupling_eV": 2.06, "r²SCAN_gap_with_the_coupling_eV": 2.05, "valence_top_at": "zone-boundary point k = (0.5, 0, 0)", "conduction_bottom_at": "Γ", "valence_spin_splitting_meV": 0, "valence_spin_splitting_coefficient_α_eV_Å": 0, "conduction_spin_splitting_meV": 0, "conduction_spin_splitting_coefficient_α_eV_Å": 0}, "structure": {"cell": {"a": 6.012, "b": 13.46, "c": 12.434, "beta": 97.53}, "sites": [["Al", "2e", 0.0121, 0.25, 0.0343], ["Al", "2e", 0.1691, 0.25, 0.518], ["N", "4f", 0.2568, 0.5564, 0.7572], ["S", "4f", 0.2451, 0.0206, 0.8472], ["S", "4f", 0.3638, 0.6002, 0.662], ["Cl", "2e", 0.047, 0.25, 0.3467], ["Cl", "2e", 0.5285, 0.25, 0.5361], ["Cl", "2e", 0.6901, 0.25, 0.0876], ["Cl", "2e", 0.9696, 0.25, 0.8592], ["Cl", "4f", 0.0543, 0.1177, 0.5886], ["Cl", "4f", 0.1849, 0.1154, 0.0902], ["Cl", "4f", 0.3684, 0.0179, 0.3659], ["Cl", "4f", 0.4974, 0.6172, 0.1487]], "relaxed_in": "r²SCAN+rVV10", "starting_structure": "a measured one from the Crystallography Open Database"}, "ground_state": {"method": "r²SCAN+rVV10", "program": "dft", "energy_above_hull_meV_per_atom": 58, "magnetic_order": "none"}, "notes_on_the_results": {"notes": ["Without the coupling, neither edge is a threefold level that lies clear of the other bands, so no split-off energy is given.", "The remaining notes are on the crystal's structure and ground state.", "Its volume ends 6% smaller than in the measured structure from which it began. The calculation leaves out thermal and zero-point expansion."]}, "run_times": {"this_property": ["r²SCAN single point, 2 runs (40 atoms): 13 s (40 k-points) and 16 s (12 k-points) on 16 vCPUs.", "r²SCAN single point with band energies, 3 runs (40 atoms, 12 k-points): from 24 s (bands at 51 k-points) to 80 s (bands at 79 k-points) on 16 vCPUs, summing to 2.9 min.", "r²SCAN+SOC single point with band energies (40 atoms, 12 k-points, with a search for the band edges over many further k-points): 25 s on 16 vCPUs (AMD EPYC).", "Together these used 60 vCPU-minutes."]}}